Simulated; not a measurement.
{"formula": "CaYAuZn", "space_group": "P4mm", "property": "Bader charges", "method": {"name": "r²SCAN, with Bader's analysis of the density", "program": "our DFT code", "known_error": "In our tests on over 100 crystals, our DFT code's and VASP's mean charges of an element differed by 0.01 e in the median, and by about 0.3 e at most, in perchlorates, where our DFT code's match a calculation with all the electrons."}, "notes": ["A Bader charge is not an oxidation state: in a salt it's usually smaller, and in an alloy it also counts how the atoms share the space.", "Our own script averages the atoms' charges, and gives any maximum of the density on a bond between two like atoms of a non-metal or metalloid to those atoms.", "Electrons between the atoms, as in an electride, count as an atom's unless the density has a maximum there.", "The values leave out spin–orbit coupling."], "structure": {"cell": {"a": 3.608, "c": 7.204}, "sites": [["Ca", "1a", 0, 0, 0], ["Y", "1a", 0, 0, 0.4948], ["Au", "1b", 0.5, 0.5, 0.2706], ["Zn", "1b", 0.5, 0.5, 0.7296]], "relaxed_in": "r²SCAN", "starting_structure": "a calculated one from the Alexandria database"}, "values": {"mean_charges_e": {"Ca": 1.34, "Y": 1.61, "Au": -1.7, "Zn": -1.26}, "mean_basin_volumes_Å3": {"Ca": 14.9, "Y": 16.3, "Au": 33.1, "Zn": 29.4}}, "ground_state": {"method": "r²SCAN", "program": "our DFT code", "energy_above_hull_meV_per_atom": 50, "magnetic_order": "none"}, "run_times": {"this_property": ["Our DFT code, r²SCAN single point with Bader charges (4 atoms, 2,250 k-points): 31 s on 4 vCPUs (AMD EPYC)."]}}